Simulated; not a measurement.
{"formula": "HgIn", "space_group": "R-3m", "property": "electric field gradients and quadrupole couplings", "method": {"name": "r²SCAN", "program": "dft", "known_error": "These runs use's own PAW data, which differ from the ground state's."}, "notes": ["The gradients are for atoms at rest. Vzz is the tensor's principal value of largest size. A coupling is the size of eQVzz/h, for the isotope's tabulated quadrupole moment Q (Stone, IAEA, INDC(NDS)-0833, 2021).", "Spin–orbit coupling is left out, which can move the gradients at and beside Hg and In. In our tests it moved some heavy elements' by next to nothing, and Bi's in Bi₂Se₃ by over half.", "We haven't compared a gradient at Hg with measurement, so the known error doesn't cover it."], "caution": "Some of these results are doubtful; see the notes after them.", "structure": {"cell": {"a": 3.714, "c": 12.943}, "sites": [["Hg", "3a", 0, 0, 0], ["In", "3b", 0, 0, 0.5]], "relaxed_in": "r²SCAN", "starting_structure": "a measured one from the Crystallography Open Database"}, "values": {"sites": {"Hg": {"Vzz_1e21_V_per_m2": -19.1, "asymmetry": 0.0, "Vzz_axis": "along c", "isotope": "201Hg", "quadrupole_coupling_size_MHz": 179, "highest_NQR_line_MHz": 89.5}, "In": {"Vzz_1e21_V_per_m2": -6.17, "asymmetry": 0.0, "isotope": "115In", "quadrupole_coupling_size_MHz": 115, "highest_NQR_line_MHz": 19.2}}}, "ground_state": {"method": "r²SCAN", "program": "dft", "energy_above_hull_meV_per_atom": 0, "magnetic_order": "none"}, "notes_on_the_results": {"notes": ["At In, a coarser mesh of k-points may change the gradient by up to a quarter, or by 0.04 × 10²¹ V/m² where it is small.", "The remaining notes are on the crystal's structure and ground state.", "Its volume ends 6% larger than in the measured structure from which it began, which is beyond the usual error."]}, "run_times": {"this_property": ["r²SCAN single point with electric field gradients (2 atoms, 18,900 k-points): 37 s on 4 vCPUs (Intel Xeon).", "r²SCAN single point with electric field gradients on a coarser k-mesh as a check (2 atoms, 8,575 k-points): 17 s on 4 vCPUs (Intel Xeon).", "Together these used 3.6 vCPU-minutes."]}}